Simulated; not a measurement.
{"fragment": "SiI2", "formula": "SiI2", "face": "HfSi(210)", "about": "Part of a network of reactions for the thermal atomic layer deposition of HfSi on itself. The slab was cut from the crystal at rev-vdW-DF2's lattice (a = 6.878, b = 3.778, c = 5.234 Å), and is 6.0 Å thick, with its lowest 42% of atoms held and Si outermost. In rev-vdW-DF2 it had the lowest surface energy of 39 endings of 9 low-index faces that aren't polar, each in its smallest cell, at chemical potentials midway between those of the film's equilibria with its two neighbouring solids. In rev-vdW-DF2's tests of this slab with Cl, CO and an adatom, a finer k-mesh than the energies' moved an energy of adsorption by up to 0.004 eV (0.2%), a wider cell (where the site was the same) by 0.009 eV (0.5%), and more held layers by 0.07 eV (4.1%), where the percentages are of those energies' mean size.", "method": "Plane-wave PAW DFT. rev-vdW-DF2 made the structures and vibrations, from starts that learned potentials proposed, and r²SCAN+rVV10, optB88-vdW and RPBE are single points on those structures. optB88-vdW is close kin to rev-vdW-DF2, so their agreement shows little, and RPBE has no dispersion, so it binds large fragments too weakly. A star marks what is adsorbed. Each fragment is alone in its cell on a clean face, where a film that grows is crowded and rough. Energies are electronic, with no zero-point energy unless they say so. The slab is Hf24Si24, with its lowest 20 atoms held, in a cell of 1.07 nm² by 22.5 Å, with a dipole correction. Its k-mesh is 2×2 shifted for structures and 3×3 for energies, which are extrapolated from a Gaussian smearing of 0.2 eV. Each energy had a search for lower electronic states. rev-vdW-DF2's also tested for a magnet, and the other methods have spin only where it found one. Free molecules and solids were relaxed in rev-vdW-DF2 too, in cells and meshes of their own, and each method has one cutoff for them and the slab. Atoms count as bonded within 1.22 times the sum of their covalent radii plus 0.1 Å, and hollows of different stacking aren't told apart. Wavenumbers are with the slab held still, so by the reduced mass the stretch of a bond to one of its atoms is too low, by up to about half where that atom is much the lighter.", "search": "The learned potential PET-MAD relaxed 112 starts, which were made by docking it at random sites. It then tried 64 changes to the lowest. Another learned potential relaxed 144 more starts. DFT relaxed 5 of the proposed structures.", "known_errors": ["Against 9 binding energies of H, O and small molecules on Ru, Rh and Ir, derived from measurements, the mean absolute error was 0.33 eV (29% of the mean size) in rev-vdW-DF2, 0.49 (43%) in r²SCAN+rVV10, 0.33 (29%) in optB88-vdW and 0.29 (25%) in RPBE. In rev-vdW-DF2, all of them were too strong. RPBE's error is mostly that of NH₃ and two alkanes, which it binds too weakly or not at all. In rev-vdW-DF2, 7 differences between them of over 0.2 eV (0.61 on average) were 25% off, and 100% had the right sign. So rev-vdW-DF2 missed our pass mark (0.2 eV and 25%, with differences under 50% off and 85% right in sign). Trends between faces are barely tested. No measured case had a halogen, a precursor or a large ligand, or was on Mo or a compound.", "A random 75 early fragments were searched again, about three times as hard and from another seed. In rev-vdW-DF2 that found a state over 0.1 eV lower (3% of a mean formation energy) in 6 of them, by at most 0.8 eV. The larger ones among them had had about 50 to 65 starts on PET-MAD, where later ones have 112."], "first_starts_that_became_something_else_on_PET-MAD": {"SiI* + I*": 58, "2 I* + Si*": 16}, "adsorption_energy_eV": {"reaction": "SiI2(g) → SiI2*", "rev-vdW-DF2": -3.2, "r²SCAN+rVV10": -3.43, "optB88-vdW": -3.18, "RPBE": -2.14, "range": "1.29 eV, 43% of their mean size (0.25 eV without RPBE)", "signs": "agree"}, "formation_energy_eV": {"reaction": "2 HI(g) + SiH4(g) → SiI2* + 3 H2(g)", "rev-vdW-DF2": -3.29, "r²SCAN+rVV10": -3.25, "optB88-vdW": -3.3, "RPBE": -2.17, "range": "1.13 eV, 38% of their mean size (0.05 eV without RPBE)", "signs": "agree"}, "desorption": {"about": "Whole, by detailed balance with an ideal gas, assuming that every collision sticks with no barrier, on 15 sites a nm². It may react sooner. The adsorbate's atoms vibrate harmonically on a rigid slab, with imaginary modes and those under 50 cm⁻¹ raised to that, which understates the entropy of what is loosely bound.", "°C": [200, 300, 400], "rev-vdW-DF2_zero_point_change_on_adsorbing_eV": 0.02, "free_energy_of_adsorption_at_10_Pa_eV": {"rev-vdW-DF2": [-1.87, -1.6, -1.34], "r²SCAN+rVV10": [-2.1, -1.83, -1.57], "optB88-vdW": [-1.84, -1.58, -1.32], "RPBE": [-0.81, -0.54, -0.28]}, "log10_rate_constant_per_s": {"rev-vdW-DF2": [-16.2, -10.4, -6.4], "r²SCAN+rVV10": [-18.7, -12.5, -8.2], "optB88-vdW": [-16.0, -10.3, -6.3], "RPBE": [-4.9, -1.1, 1.5], "range": [13.8, 11.4, 9.7], "range_without_RPBE": [2.7, 2.2, 1.9]}}, "in_rev-vdW-DF2": {"bonded": "I to 1 Hf (×2); Si to 2 Hf and 1 Si", "bonds_to_the_slab_Å": {"I1–Hf(s)": [2.98], "Si2–Si(s)": [2.38], "Si2–Hf(s)": [2.62, 3.35], "I3–Hf(s)": [2.95]}, "own_bonds_Å": {"I1–Si2": 2.75, "Si2–I3": 2.77}, "bader_charge_e": -0.66, "bader_charges_e": {"I1": -0.43, "Si2": 0.2, "I3": -0.42}, "work_function_eV": {"clean": 4.4, "with_it": 4.62}, "d_band_centre_of_the_bonded_atoms_when_clean_eV": 1.4, "largest_move_of_a_slab_atom_Å": 0.2, "wavenumbers_cm-1": "28 31 35 47 85 103 160 206 277", "poses_and_their_eV_above_it_on_the_structures_mesh": [["I to 1 Hf (×2); Si to 2 Hf and 1 Si", 0.0], ["I to 1 Hf (×2); Si to 1 Hf", 0.0], ["I to 1 Hf (×2); Si to 2 Hf and 2 Si", 0.38], ["Si to 2 Hf and 1 Si; I to 1 Hf", 0.38]], "structure_Å": "I1 0.00 0.00 2.67; Si2 2.49 -0.32 1.53; I3 4.57 1.12 2.65; Hf(s) -0.29 0.09 -0.29; Hf(s) 2.74 -1.33 -0.88; Si(s) 2.06 1.33 -0.14; Hf(s) 4.86 1.26 -0.29"}, "run_times": ["a search for a fragment's poses with the learned potential PET-MAD (51 atoms): 249 s on 16 vCPUs (AMD EPYC).", "relaxations with a learned potential, and not DFT (51 atoms): 14 s on one shared H100.", "rev-vdW-DF2 relaxation of a slab, 6 runs (48 to 51 atoms): 53 to 185 s each on 16 vCPUs (AMD EPYC, Intel Xeon).", "rev-vdW-DF2 single point on a slab, with a search for lower electronic states, 4 runs (48 to 51 atoms): 25 to 502 s each on 16 vCPUs (AMD EPYC, Intel Xeon).", "r²SCAN+rVV10 single point on a slab, with a search for lower electronic states, 2 runs (48 to 51 atoms): 90 to 96 s each on 16 vCPUs (AMD EPYC).", "optB88-vdW single point on a slab, with a search for lower electronic states, 2 runs (48 to 51 atoms): 50 to 143 s each on 16 vCPUs (AMD EPYC, Intel Xeon).", "RPBE single point on a slab, with a search for lower electronic states, 2 runs (48 to 51 atoms): 24 to 34 s each on 16 vCPUs (AMD EPYC, Intel Xeon).", "rev-vdW-DF2 force constants of an adsorbate by finite differences in the DFT code (51 atoms): 424 s on 16 vCPUs (Intel Xeon)."]}